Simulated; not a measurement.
{"formula": "BaNi2F6", "space_group": "P-31m", "property": "effective masses", "method": {"name": "r²SCAN+U without spin–orbit coupling or phonons, as the bare bands' conductivity masses, averaged over each edge's carriers at 300 K", "program": "The DFT code and BoltzTraP2 26.3.1"}, "notes": ["A carrier's mass is the harmonic mean over directions.", "The distance to the next band is the least at one k-point, among the states within 0.1 eV of the edge.", "A density-of-states mass is that of one band with both spins which would hold as many carriers.", "The moments are held in their order, which a real crystal may have lost at 300 K. Another order, even of nearly the same energy, can halve or double a heavy mass.", "These masses can depend strongly on the U, and with the same U two codes differed by a quarter in one of our tests. Real carriers in such a crystal may hop as small polarons, which are left out.", "Coordinates of k are in the reciprocal axes of the conventional cell.", "The remaining notes are on the crystal's structure and ground state.", "In our tests on five chlorides and bromides, the gap in r²SCAN with a U was up to 1.5 eV too narrow. We have tested no fluoride, whose gap may be several eV too narrow.", "r²SCAN+U can choose the wrong magnetic order, or give one to a crystal that really has none."], "caution": "Some of these results are doubtful; see the notes after them.", "values": {"electron_mass_mₑ": 13, "electron_masses_by_direction_mₑ": {"in the ab plane": 13, "along c": 11}, "electron_density_of_states_mass_mₑ": 10, "effective_density_of_conduction_states_at_300_K_per_cm3": 7.9e+20, "conduction_bottom_at": "L", "distance_to_the_next_conduction_band_of_its_spin_eV": 0.01, "distance_to_the_conduction_bottom_of_the_other_spin_eV": 0.33, "hole_mass_mₑ": 6.6, "hole_masses_by_direction_mₑ": {"in the ab plane": 5.9, "along c": 8.3}, "hole_density_of_states_mass_mₑ": 5.2, "effective_density_of_valence_states_at_300_K_per_cm3": 3e+20, "valence_top_at": "near k = (0.33, 0.33, 0.37)", "distance_to_the_next_valence_band_of_its_spin_eV": 0.07, "distance_to_the_valence_top_of_the_other_spin_eV": 0.18}, "structure": {"cell": {"a": 5.306, "c": 5.609}, "sites": [["Ba", "1a", 0, 0, 0], ["Ni", "2d", "1/3", "2/3", 0.5], ["F", "6k", 0.3744, 0, 0.2998]], "relaxed_in": "r²SCAN+U (U = 2.4 eV on Ni)", "starting_structure": "a calculated one from the Alexandria database"}, "ground_state": {"method": "r²SCAN+U", "program": "dft", "energy_above_hull_meV_per_atom": 28, "magnetic_order": "ferromagnetic", "kind_of_order_is_decided_in_this_method": false}, "notes_on_the_results": {"notes": ["The remaining notes are on the crystal's structure and ground state.", "The magnetic order is undecided, since the lowest states are too close to rank with confidence.", "The gap depends on the order: in r²SCAN+U and on the same k-points, another state, with opposed spins and no net moment, has a gap that is 0.09 eV wider."], "on_the_method": {"known_error": "We have no test on magnets or on bands as narrow as its electrons' and holes', whose masses depend strongly on the functional and the U, and whose real carriers often hop as small polarons."}}, "run_times": {"this_property": ["r²SCAN+U single point with band energies, 4 runs (9 atoms, 392 k-points, spin-polarised): from 11 s (bands at 65 k-points) to 22 s (bands at 320 k-points) on 16 vCPUs (AMD EPYC), summing to 65 s.", "BoltzTraP2, band interpolation and Boltzmann transport (9 atoms, 13 bands, 123 irreducible k-points): 6 s on 4 vCPUs (AMD EPYC).", "Together these used 18 vCPU-minutes."]}}